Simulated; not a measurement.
{"what": "Modifying a surface, as before an etch: added HCl, on bare diamond(100), with symmetric dimers (2×1)", "coverage": "12 HCl molecules in the cell, which is 11.9 per nm², or 3/4 for each (1×1) cell of the unreconstructed face", "series": "The coverage changes, through 1, 4, 8, 12 and 16 in the cell.", "method": "Plane-wave PAW DFT in our DFT code, with a smooth cutoff centred on 570 eV, a Γ-centred 3×3 mesh, a dipole correction, and Gaussian smearing of 0.02 eV, extrapolated to zero. Slabs and gases were relaxed in r²SCAN+rVV10. RPBE, rev-vdW-DF2 and HSE06 are single points on the r²SCAN+rVV10 structures and lattice, and of those only rev-vdW-DF2 has dispersion. The cell keeps the untreated lattice, so a modified layer can be strained. Energies have no zero-point, thermal or spin–orbit terms, and none is a barrier. Each slab's energy had a search for lower electronic states, spin-polarised ones included (a lighter one in HSE06). Each gas is the lowest of a few shapes, in each functional's own lowest spin, which needn't be the measured ground state.", "starting_surface": "C₁₂₈H₁₆, over 101.2 Å². The slab was cut from the bulk crystal, with 8 atomic layers and a back of H-ended dimers. The lowest 3 layers and their H are held. In r²SCAN+rVV10 this slab is slightly lower with weak magnetic moments, which may be an artefact of the functional.", "search": "Basin hopping with short anneals, on the learned potentials PET-MAD-XS and PET-MAD-S (1.6), which have no spin, tried 19,619 structures, with the added atoms on the surface, in its bonds and beneath it. From the lowest, 200 more were tried on another learned potential. The lowest structures with other added elements and at a lower coverage (with whole molecules added) were also tried here, first on a learned potential. The structure shown was missed by this coverage's own search, and made by adding whole molecules to a lower coverage's lowest. The surface's own atoms could move, but none was added or lost. A structure didn't count if a molecule had come off (but for a hydride that hydrogen bonds hold), if two like added atoms had bonded, if one lay among the held atoms, or if it stood over 6 Å above the starting top. DFT calculated 21 of them and relaxed 11, with PET-MAD-S choosing the optimiser's steps. The lowest in this cell needn't be the real surface's form, nor one that it can reach.", "known_errors": "This kind's check against measurements passed for structures, and missed for energies and levels. In r²SCAN+rVV10, 25 bond lengths of adatoms on metals, Si and Ge were off by a mean 1.3% (0.03 Å), and the commonest site was right in all 30 layers, though for I on Ni(100) the lowest structure was a rebuilt one, and not the measured overlayer. It overbound H, O, Cl and I on metals by a mean 12% of the bond to the free atom (0.41 eV in 14 cases, against a mark of 8%), and by 28% in the four with a halogen. On those 14, rev-vdW-DF2 erred by 12% and RPBE by 5%. They take the lowest calculated coverage, which can be below the measured one. In r²SCAN+rVV10, eight changes of a work function, ionisation energy or electron affinity were off by a mean 38% (0.51 eV, against a mark of 25%), and 11 of 12 measured signs were right. The largest error was 87% (2.6 eV), for O on diamond, where the search found a rebuilt layer that the real surface needn't have. No binding energy was checked on a semiconductor. Against nine measured enthalpies of reactions among main-group gases, the bare electronic energies were off by a mean 2% (0.16 eV) in r²SCAN+rVV10, 8% in RPBE, 5% in rev-vdW-DF2 and 2% in HSE06. Against four of tungsten's fluorides, which also lack spin–orbit coupling, r²SCAN+rVV10 overbound by a mean 7% (0.9 eV). Removal energies haven't been checked against measurements, and aren't etch rates. They can jump by several eV between coverages, with how well the hole heals. Of about 1,600 whose remaining atoms another calculation also reached, a fifth were over 10% lower with the rest in its lowest known form. RPBE's removal energies can be far below the others'. In one test each on Si, TiN and HfO₂, relaxing the slabs in RPBE at its own volume raised them by 1, 5 and 19% (up to 0.65 eV), which closed under a fifth of that difference. A second search, twice as hard and from another seed, ended over 0.05 eV a cell above or below the first in 3 of 78 plain overlayers, and in 33 of 76 rebuilt layers. Those 33 differed by a median 3% of the mean reaction energy (0.04 eV), and four by over 10%. On the same structures and one k-point, VASP differed from our DFT code by a mean 0.7% in both 173 reaction energies (0.01 eV) and 100 removal energies (0.03 eV).", "lowest_structure_in_r²SCAN+rVV10": "The added atoms lie on the surface, and break none of its back bonds. Still whole: 4 of the 12 HCl.", "reaction_energies_eV (negative is downhill)": [{"reaction": "HCl(g) → HCl(surface, split or whole)", "mean_from_the_starting_surface": {"r²SCAN+rVV10": -2.28, "RPBE": -1.59, "rev-vdW-DF2": -2.14, "HSE06": -2.04}, "methods_on_its_sign": "they agree", "mean_from_8_to_12_in_the_cell": {"r²SCAN+rVV10": -0.26, "RPBE": 0.07, "rev-vdW-DF2": -0.23, "HSE06": -0.05}}], "taking_off_an_atom": {"about": "The energy to take one atom of the surface into the gas, alone or with ligands from within 5 Å. PET-MAD-S ranked up to 12 unlike atoms that have enough within that reach, mostly with only their own and the nearest others, and DFT relaxed what the easiest of those left behind. That had no further search, so each value is an upper bound on its reaction's energy in this cell. A lone atom was taken from a modified site. Bonds and moves are net changes, since a like atom can drop into the hole. Only these products were tried.", "from_this_surface": [{"leaves_as": "CCl(g)", "its_unpaired_electrons_in_r²SCAN+rVV10": 1, "energy_eV": {"r²SCAN+rVV10": 7.69, "RPBE": 7.0, "rev-vdW-DF2": 7.79, "HSE06": 7.65}, "methods_on_the_sign": "they agree", "bonds_cut": {"C–C": 3, "C–H": 1, "Cl–H": 1}, "net_bonds_gained_by_the_rest": {"C–H": 2}, "its_ligands": "It had none of its 1 ligand, and took 1 from other atoms.", "atoms_tried": 12, "largest_move_of_the_rest_Å": 2.99}, {"leaves_as": "CCl₂(g)", "its_unpaired_electrons_in_r²SCAN+rVV10": 0, "energy_eV": {"r²SCAN+rVV10": 8.85, "RPBE": 6.86, "rev-vdW-DF2": 8.75, "HSE06": 8.62}, "methods_on_the_sign": "they agree", "bonds_cut": {"C–C": 3, "C–H": 1, "C–Cl": 2}, "net_bonds_gained_by_the_rest": {"C–H": 1}, "its_ligands": "It had none of its 2 ligands, and took 2 from other atoms.", "atoms_tried": 12, "largest_move_of_the_rest_Å": 2.4}, {"leaves_as": "CCl₄(g)", "its_unpaired_electrons_in_r²SCAN+rVV10": 0, "energy_eV": {"r²SCAN+rVV10": 9.73, "RPBE": 6.89, "rev-vdW-DF2": 9.57, "HSE06": 8.91}, "methods_on_the_sign": "they agree", "bonds_cut": {"C–C": 3, "C–H": 1, "C–Cl": 3, "Cl–H": 1}, "net_bonds_gained_by_the_rest": {"C–H": 1, "Cl–H": 1, "C–Cl": -1}, "its_ligands": "It had none of its 4 ligands, and took 4 from other atoms.", "atoms_tried": 12, "largest_move_of_the_rest_Å": 4.08, "with_the_rest_in_its_lowest_known_form": {"about": "Another calculation reached a lower structure of the remaining atoms, by taking CCl₄ off the surface with added HCl (12 in the cell), in another structure of that surface. Getting there from this one may take several hops, which weren't calculated.", "energy_eV": {"r²SCAN+rVV10": 9.12, "RPBE": 3.76, "rev-vdW-DF2": 9.27, "HSE06": 8.96}, "doubts": ["Some of these results are doubtful; see the notes after them."], "notes_on_the_results": {"doubts": ["In r²SCAN+rVV10 the program warned of: unconfirmed state.", "In RPBE the program warned of: unconfirmed state.", "In rev-vdW-DF2 the program warned of: unconfirmed state."]}}}], "from_the_starting_surface": [{"leaves_as": "C(g)", "its_unpaired_electrons_in_r²SCAN+rVV10": 2, "energy_eV": {"r²SCAN+rVV10": 9.87, "RPBE": 9.75, "rev-vdW-DF2": 10.45, "HSE06": 10.34}, "methods_on_the_sign": "they agree", "bonds_cut": {"C–C": 3}, "atoms_tried": 3, "largest_move_of_the_rest_Å": 0.55, "doubts": ["Some of these results are doubtful; see the notes after them."], "notes_on_the_results": {"doubts": ["In r²SCAN+rVV10 the program warned of: unconfirmed state.", "In RPBE the program warned of: unconfirmed state.", "In rev-vdW-DF2 the program warned of: unconfirmed state."]}}]}, "the_modified_layer": {"about": "All in r²SCAN+rVV10, as means over each group. For the surface's own atoms, two numbers are the values before and after the modification. Bonds are judged by distance. A back bond joins two of the starting surface's atoms, other than H and terminal groups, and counts as broken once it's 25% longer or another atom has gone into it. ICOHP (more negative for a stronger covalent bond, and not a bond energy) and the bond order ICOBI come from our DFT code's own, still provisional projection, and compare only between bonds of the same elements. Bader's charges are left out where their basins are in doubt. Löwdin's depend on the projection, and show only trends.", "added_atoms": [{"atoms": "8 Cl, bonded to 1 C", "height_over_those_Å": 1.69, "Bader_charge_e": -0.25, "Löwdin_charge_e": -0.02, "Cl–C": {"length_Å": 1.789, "ICOHP_eV": -8.17, "ICOBI": 0.96}}, {"atoms": "4 Cl, bonded to 1 H", "height_over_those_Å": 0.53, "Bader_charge_e": -0.32, "Löwdin_charge_e": -0.19, "Cl–H": {"length_Å": 1.291, "ICOHP_eV": -7.77, "ICOBI": 0.89}}, {"atoms": "8 H, bonded to 1 C", "height_over_those_Å": 1.0, "Bader_charge_e": 0.08, "Löwdin_charge_e": 0.2, "H–C": {"length_Å": 1.084, "ICOHP_eV": -8.62, "ICOBI": 0.88}}, {"atoms": "4 H, bonded to 1 Cl", "height_over_those_Å": -0.53, "Bader_charge_e": 0.32, "Löwdin_charge_e": 0.25, "H–Cl": {"length_Å": 1.291, "ICOHP_eV": -7.77, "ICOBI": 0.89}}], "lowest_and_highest_added_atom_over_the_starting_top_Å": [1.06, 4.58], "mean_distance_to_the_nearest_like_added_atom_Å": {"Cl": 3.47, "H": 3.03}, "the_surface's_atoms": [{"atoms": "8 C, bonded to 1 Cl of the added atoms", "rise_Å": 0.09, "Bader_charge_e": [-0.04, 0.12], "change_of_Löwdin_charge_e": 0.03, "size_of_the_Hirshfeld_moment_μB": [0.26, 0], "back_bonds_an_atom": {"before": 3.0, "kept": 3.0}, "kept_back_bonds": {"to": "C", "length_Å": [1.469, 1.566], "ICOHP_eV": [-12.84, -10.1], "ICOBI": [1.185, 0.946]}}, {"atoms": "8 C, bonded to 1 H of the added atoms", "rise_Å": 0.08, "Bader_charge_e": [-0.04, 0.02], "change_of_Löwdin_charge_e": -0.15, "size_of_the_Hirshfeld_moment_μB": [0.26, 0], "back_bonds_an_atom": {"before": 3.0, "kept": 3.0}, "kept_back_bonds": {"to": "C", "length_Å": [1.469, 1.554], "ICOHP_eV": [-12.84, -10.28], "ICOBI": [1.185, 0.954]}}], "broken_back_bonds_in_the_cell": 0, "held_by_hydrogen_bonds_alone": {"HCl": 4}, "the_cell's_net_and_summed_absolute_moments_μB": {"before": [0.0, 4.2]}}, "levels_eV": {"about": "The edges are the highest filled and lowest empty levels on the mesh, from the vacuum over the top face. The whole slab's are often states of its untreated back, so the upper half's take only levels with a third or more of their weight above about the starting slab's middle, and can jump by 1 eV or more as a level crosses that share. They are a thin slab's, which may be surface states, and aren't the bulk's ionisation energy or electron affinity.", "edges": {"r²SCAN+rVV10": {"before": {"whole_slab": [-5.97, -4.09], "upper_half": [-5.97, -4.09]}, "after": {"whole_slab": [-7.24, -3.32], "upper_half": [-7.24, -2.23]}}, "HSE06": {"before": {"whole_slab": [-6.35, -3.8], "upper_half": [-6.35, -3.8]}, "after": {"whole_slab": [-7.75, -3.48], "upper_half": [-7.75, -1.82]}}}, "rise_of_the_vacuum_level_over_the_held_atoms'_potential": {"r²SCAN+rVV10": 0.26, "RPBE": 0.2, "rev-vdW-DF2": 0.07, "HSE06": 0.24}}, "other_structures": {"others_that_r²SCAN+rVV10_relaxed_to_within_0.01_to_0.2_eV_a_cell": 1, "some_with_other_sites_or_bonds (which needn't be the next lowest)": [{"r²SCAN+rVV10_energy_above_this_one_eV_a_cell": 5.99, "added_atoms": "12 Cl bonded to 1 C; 12 H bonded to 1 C. Broken bonds of the surface's own: 35. New ones: 19."}]}, "structure": {"about": "Relaxed in r²SCAN+rVV10, in Cartesian Å, and without its 64 deepest atoms.", "cell": [[10.062, 0.0, 0.0], [0.0, 10.062, 0.0], [0.0, 0.0, 27.0]], "added": ["H 4.36 7.10 13.61", "Cl 5.27 6.17 13.60", "Cl 2.51 3.94 13.55", "H 1.61 3.01 13.54", "Cl 2.57 8.63 13.51", "Cl 9.95 1.35 13.49", "H 2.20 7.99 12.46", "H 9.51 1.96 12.45", "Cl 10.06 8.91 10.82", "Cl 0.00 3.89 10.82", "Cl 5.03 8.91 10.82", "Cl 5.03 3.89 10.82", "Cl 7.54 1.16 10.80", "Cl 2.51 1.16 10.80", "Cl 7.55 6.20 10.80", "Cl 2.51 6.18 10.79", "H 2.52 3.74 10.13", "H 7.55 8.78 10.12", "H 7.54 3.75 10.12", "H 2.52 8.79 10.12", "H 5.04 6.33 10.10", "H 5.03 1.30 10.10", "H 10.06 6.33 10.09", "H 0.01 1.29 10.09"], "others": ["C 5.03 3.33 9.13", "C 5.03 8.36 9.12", "C 0.00 8.35 9.12", "C 10.06 3.32 9.12", "C 2.52 3.35 9.11", "C 7.55 8.38 9.11", "C 7.55 3.36 9.11", "C 2.52 8.39 9.11", "C 2.52 1.75 9.11", "C 7.55 6.78 9.11", "C 2.52 6.78 9.10", "C 7.55 1.75 9.10", "C 5.03 6.75 9.10", "C 5.03 1.72 9.09", "C 0.00 6.75 9.09", "C 0.00 1.72 9.09", "C 1.26 3.71 8.32", "C 3.77 3.71 8.32", "C 8.80 8.74 8.32", "C 1.26 8.75 8.32", "C 8.80 3.71 8.32", "C 6.29 8.74 8.32", "C 3.77 8.74 8.32", "C 6.29 3.71 8.32", "C 3.78 6.40 8.30", "C 6.29 6.40 8.29", "C 3.78 1.37 8.29", "C 6.29 1.37 8.29", "C 8.81 1.37 8.29", "C 1.26 6.40 8.29", "C 1.26 1.37 8.29", "C 8.81 6.40 8.29", "C 3.77 5.04 7.50", "C 6.29 5.04 7.50", "C 1.26 5.04 7.50", "C 6.29 0.01 7.50", "C 3.77 0.01 7.50", "C 8.80 0.01 7.50", "C 8.80 5.04 7.50", "C 1.26 0.01 7.50", "C 3.77 2.56 7.31", "C 1.26 2.56 7.31", "C 6.29 7.59 7.31", "C 3.77 7.59 7.31", "C 6.29 2.56 7.31", "C 8.80 2.56 7.31", "C 1.26 7.59 7.31", "C 8.80 7.59 7.31", "C 5.03 5.04 6.58", "C 2.52 5.04 6.58", "C 0.00 5.04 6.58", "C 7.55 5.04 6.58", "C 5.03 0.01 6.58", "C 0.00 0.01 6.58", "C 7.55 0.01 6.58", "C 2.52 0.01 6.58", "C 5.03 2.56 6.46", "C 5.03 7.59 6.46", "C 2.52 2.56 6.46", "C 0.00 2.56 6.46", "C 7.55 7.59 6.46", "C 2.52 7.59 6.46", "C 7.55 2.56 6.46", "C 0.00 7.59 6.46", "C 2.52 6.29 5.68", "C 7.55 6.29 5.68", "C 2.52 1.26 5.68", "C 7.55 1.26 5.68", "C 5.03 6.29 5.68", "C 5.03 1.26 5.68", "C 0.00 6.29 5.68", "C 0.00 1.26 5.68", "C 5.03 3.82 5.57", "C 0.00 3.82 5.57", "C 5.03 8.85 5.57", "C 0.00 8.85 5.57", "C 2.52 3.82 5.57", "C 7.55 3.82 5.57", "C 7.55 8.85 5.57", "C 2.52 8.85 5.57"]}, "run_times": ["r²SCAN+rVV10 relaxation of the starting surface in our DFT code, with other functionals' single points (144 atoms): 2,129 s on 16 vCPUs (AMD EPYC).", "r²SCAN+rVV10 relaxations of a gas in our DFT code, with other functionals' single points, 5 runs (1 to 5 atoms): 81 to 727 s each on 8 vCPUs (AMD EPYC, Intel Xeon).", "relaxations with the treatment undone, on the learned potential PET-MAD-S (1.6): 105 s on 16 vCPUs (AMD EPYC 9755).", "r²SCAN+rVV10 relaxations of the surfaces that products leave behind, in our DFT code, with other functionals' single points, 3 runs (143 to 166 atoms): 2,423 to 15,546 s each on 16 vCPUs (AMD EPYC, AMD EPYC 9755, Intel Xeon 6975P-C).", "HSE06 single points in our DFT code, from r²SCAN+rVV10's states (143 atoms): 88 s on one H200.", "basin hopping on the learned potentials PET-MAD-XS and PET-MAD-S (1.6), 2 runs (168 atoms): 7,512 to 11,868 s each on 16 vCPUs (AMD EPYC, Intel Xeon).", "random changes to structures, with no calculation: 17 s on 4 vCPUs (AMD EPYC).", "relaxations with a learned potential, and not DFT, 2 runs (168 atoms): 2 to 15 s each on one shared H100.", "r²SCAN+rVV10 relaxations of a coverage's candidates in our DFT code, with other functionals' single points, 2 runs (168 atoms): 2,008 to 9,322 s each on 16 vCPUs (AMD EPYC 9755, Intel Xeon).", "HSE06 single points in our DFT code, from r²SCAN+rVV10's states, 2 runs (166 atoms): 51 to 145 s each on one H100."]}